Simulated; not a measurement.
{"formula": "KPm2AgS4", "space_group": "Cmcm", "property": "band gap", "method": {"name": "HSE06, without phonons or spin–orbit coupling", "program": "our DFT code", "known_error": "In our tests on 80 compounds of Cu or Ag, HSE06 missed the measured gap by 0.35 eV on average, and was usually too narrow."}, "notes": ["Real 4f levels can lie within the gap, and absorb light below it.", "Coordinates of k are in the reciprocal axes of the conventional cell.", "The remaining notes are on the crystal's structure and ground state.", "Pm is calculated as trivalent, with its 4f electrons held in the core, so their moment and levels are left out. Its PAW file is pslibrary's, regenerated with an added f projector that was set by agreement with VASP."], "structure": {"cell": {"a": 4.107, "b": 13.612, "c": 14.277}, "sites": [["K", "4c", 0, 0.1159, 0.25], ["Ag", "4c", 0, 0.8399, 0.25], ["Pm", "8f", 0, 0.3676, 0.0656], ["S", "4a", 0, 0, 0], ["S", "4c", 0, 0.4459, 0.25], ["S", "8f", 0, 0.2667, 0.6067]], "relaxed_in": "r²SCAN+rVV10", "starting_structure": "a calculated one from the Alexandria database"}, "values": {"band_gap_eV": 2.1, "gap_type": "indirect", "valence_top_at": "Γ", "conduction_bottom_at": "zone-boundary point k = (0, 1, 0)", "least_direct_gap_eV": 2.23, "least_direct_gap_at": "zone-boundary point k = (0, 1, 0)"}, "ground_state": {"method": "r²SCAN+rVV10", "program": "our DFT code", "energy_above_hull_meV_per_atom": 9, "band_gap_eV": 1.52, "magnetic_order_without_4f_moments": "none"}, "run_times": {"this_property": ["Our DFT code, HSE06 single point with band energies (16 atoms, 24 k-points, bands at 2 k-points): 2.3 min on 16 vCPUs (Intel Xeon)."]}}